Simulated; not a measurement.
{"material": "amorphous SiO₂/largely crystalline HfO₂ with an oxide layer of 75% Al and 25% Te", "family": "dipole layers between amorphous silica and largely crystalline hafnia", "design": {"dopant": "Al", "codopant": "Te", "share": 25}, "added_cations_1e14_per_cm2": {"Al": 5.44, "Te": 1.81}, "method": "Learned potentials made this structure. NEP89 quenched the two films, and PET-MAD relaxed them, and then, with every mass set to 25 u, melted the middle of the stack at 5000 K, held it at 3200 K for 4.5 ps, cooled it to 1400 K in 9 ps and then to 100 K, and relaxed it. r²SCAN at 500 eV (PAW, Γ point, dipole correction) then relaxed it for up to 12 steps, towards 0.12 eV/Å. Atoms tagged 0 stayed where the potentials put them, and those tagged 2 moved as one body. The undoped stacks' and crystalline oxides' values were calculated beforehand in the DFT code, with the same PAW files. A threshold shift is the vacuum step of a blank, which is the same stack with a layer of HfO₂, less this stack's.", "check_against_measurements": "This method missed its check: for six elements, differences between mean shifts were 0.32 V off, where 0.25 was allowed and predicting no change gives 0.44. That supports a large change's direction, and not its size. The other quantities are unchecked. Measured with Al alone, in other stacks: +40 mV for each 10¹⁴/cm² (Suarez-Segovia et al., IEEE Electron Device Letters), and +0.12 V for 0.56 nm of its oxide (Zheng et al., IEEE Transactions on Electron Devices, 2022). No measured shift was compared for Te.", "limits": "There is no silicon channel, gate metal or fixed charge, and the layer was put at the interface by hand. The potentials have no explicit long-range electrostatics. PET-MAD's energies favour large dipoles more than r²SCAN's do, so it probably exaggerates differences between layers. The slab's free faces can set its gap. The melt's height is fixed by an assumed volume for each oxide, which the added thickness mostly repeats.", "note": "This is one small glass. Its step scatters from glass to glass by 0.6 to 1.2 V, depending on the layer, so only the mean of many is a prediction. A state's shares are as the DFT code divides it among the atoms, and another division would give other shares.", "zero_of_the_shifts": "The blank only adds HfO₂ to HfO₂, which should shift nothing, yet its vacuum step lies 0.26 ± 0.05 V from that of the stack with no layer, for an unknown cause. So the zero of these shifts is unsure by about that much, and those from the blank were mostly more negative than the measured ones. This layer's mean shift is negative from the blank and positive from the stack with no layer, so the calculation doesn't show which way it moves a threshold.", "threshold_shift_of_all_cells_V": {"mean": -0.056, "standard_error": 0.079, "cells": 127, "mean_from_the_stack_with_no_layer": 0.21}, "r2SCAN": {"vacuum_step_hafnia_less_silica_eV": -0.423, "slab_gap_eV": 3.554, "highest_filled_state_shares": {"O": 0.95, "Si": 0.0, "Hf": 0.03, "Te": 0.0, "Al": 0.02}, "lowest_empty_state_shares": {"O": 0.43, "Si": 0.0, "Hf": 0.05, "Te": 0.49, "Al": 0.02}, "threshold_shift_V": -1.147, "largest_force_left_eV_per_angstrom": 0.082, "dopants": {"Al": {"effective_coordination_number": 3.9, "oxygen_bond_angstrom": 1.767, "share_of_its_oxygens_on_Si": 0.15, "share_of_its_oxygens_on_Hf": 0.7}, "Te": {"effective_coordination_number": 3.18, "oxygen_bond_angstrom": 1.911, "share_of_its_oxygens_on_Si": 0.14, "share_of_its_oxygens_on_Hf": 0.43}}, "Si_O_Si_bridges": 46, "oxygens_on_one_Si": 4, "O_O_bonds": 0}, "structure_from_the_learned_potentials": {"cell_angstrom": [10.5, 10.5, 29.0], "elements": "O Si Si O O Si Si O O Si O O O O O O Si Si O O O O O Si O O O O O Si O O Si Si Si O O O O O Si O Si O O Si O Si O O O O O O Si Si Si O Si O Si O O O O O Si Si Si O O O O O O O Hf O O Hf Hf O Hf O Hf O O Hf O O O Hf O O Hf O Hf O O Hf O O O O Hf O O O Hf Hf O O O Hf O Hf O Hf O O O Hf O Hf O Hf O O O Hf O O Hf O O Hf O Hf O O O Hf O O Te O O Al Al O O Al O O O O Al O O Al O Te O Al O", "tags": "011101101001001000001100111100000101100011010011010001100011010011011000122121121211212112122221111211222212211222212111211221121211122122112122111111111111111111111", "positions_angstrom": [[3.617, 1.126, 7.385], [0.322, 0.447, 11.569], [8.34, 1.729, 11.877], [8.225, 1.285, 10.317], [2.63, 7.328, 5.558], [7.751, 4.669, 11.98], [2.754, 2.061, 11.389], [6.095, 4.151, 5.795], [9.981, 8.236, 18.455], [1.507, 3.139, 6.181], [9.418, 0.23, 6.012], [1.846, 8.362, 9.869], [2.141, 4.634, 5.942], [0.182, 6.115, 6.004], [5.994, 2.66, 10.1], [10.441, 2.784, 5.848], [6.279, 2.517, 5.985], [1.749, 6.162, 6.334], [7.219, 9.412, 6.864], [8.988, 1.961, 7.935], [1.741, 1.028, 12.125], [8.543, 3.271, 12.332], [2.459, 2.173, 5.284], [8.832, 9.543, 6.964], [6.198, 4.064, 12.144], [4.289, 8.588, 10.882], [8.355, 7.664, 10.695], [1.492, 2.486, 15.539], [9.32, 8.074, 6.568], [2.61, 7.685, 8.654], [4.846, 8.746, 6.325], [6.202, 2.205, 7.584], [6.778, 5.261, 6.786], [7.218, 7.408, 11.842], [9.443, 6.507, 6.94], [0.174, 1.014, 10.04], [6.732, 1.379, 12.344], [1.699, 2.822, 7.776], [9.465, 6.393, 8.571], [7.808, 2.2, 5.534], [1.086, 8.091, 11.25], [5.991, 6.712, 10.942], [3.26, 8.761, 6.101], [0.218, 6.739, 10.972], [5.09, 1.649, 5.269], [9.194, 1.832, 6.31], [2.898, 1.602, 9.861], [3.844, 8.558, 12.448], [9.324, 9.931, 8.463], [8.56, 5.057, 10.605], [3.969, 6.852, 8.967], [2.619, 8.9, 7.579], [6.53, 4.688, 8.285], [6.9, 8.789, 12.567], [5.727, 2.581, 11.674], [3.077, 2.262, 8.412], [6.088, 8.315, 7.231], [6.265, 6.781, 6.741], [9.302, 6.456, 10.173], [2.18, 3.588, 11.494], [3.602, 1.123, 5.754], [4.246, 2.122, 12.042], [8.343, 5.433, 6.441], [1.749, 6.509, 7.942], [4.472, 7.366, 13.352], [7.688, 6.101, 12.761], [5.746, 3.326, 8.662], [9.306, 0.921, 9.147], [5.085, 7.576, 9.931], [5.972, 8.356, 8.864], [3.092, 10.142, 5.251], [4.138, 3.494, 8.512], [6.469, 1.565, 17.497], [0.246, 7.9, 21.725], [0.295, 9.651, 23.68], [6.954, 9.381, 20.177], [1.661, 9.649, 22.205], [2.239, 8.122, 12.407], [3.576, 3.799, 16.733], [6.91, 2.642, 22.224], [1.471, 7.945, 19.33], [5.498, 0.897, 21.735], [5.143, 0.195, 16.366], [4.322, 8.978, 15.883], [9.501, 4.393, 23.316], [1.678, 6.829, 17.656], [8.353, 9.647, 23.745], [0.252, 4.518, 19.598], [3.141, 0.913, 17.572], [8.021, 4.392, 21.937], [3.543, 4.593, 19.14], [6.909, 6.143, 22.223], [3.096, 9.647, 23.74], [8.355, 6.147, 23.745], [1.66, 2.648, 22.203], [9.558, 2.936, 19.407], [5.328, 8.143, 19.401], [1.44, 6.133, 20.187], [6.942, 2.814, 20.06], [6.913, 9.644, 22.219], [8.435, 0.783, 19.017], [3.745, 1.318, 15.226], [5.539, 2.643, 23.696], [5.494, 4.392, 21.737], [1.659, 6.149, 22.205], [2.776, 7.9, 21.921], [1.191, 3.952, 17.908], [8.024, 7.894, 21.932], [9.5, 7.895, 23.315], [10.015, 6.868, 16.79], [6.875, 6.199, 20.204], [5.495, 7.888, 21.737], [8.354, 2.642, 23.749], [9.502, 0.896, 23.314], [5.54, 6.141, 23.696], [3.441, 5.771, 17.323], [0.244, 4.398, 21.724], [6.343, 0.823, 19.427], [6.43, 0.113, 14.902], [5.268, 6.29, 16.101], [0.297, 2.648, 23.681], [10.386, 0.982, 19.541], [1.118, 9.842, 20.042], [4.243, 4.396, 23.318], [5.539, 9.645, 23.686], [2.927, 2.757, 18.603], [9.224, 3.042, 16.541], [2.778, 0.897, 21.919], [0.271, 7.749, 15.23], [4.243, 7.896, 23.318], [7.072, 7.71, 18.147], [5.322, 9.924, 18.353], [8.013, 2.809, 18.011], [2.774, 4.401, 21.921], [0.296, 6.147, 23.682], [8.39, 7.547, 19.562], [0.249, 0.902, 21.723], [4.244, 0.895, 23.316], [6.783, 4.484, 17.93], [1.515, 2.526, 20.061], [8.026, 0.895, 21.929], [5.548, 4.394, 19.586], [3.097, 2.648, 23.732], [3.097, 6.15, 23.737], [1.84, 0.617, 16.223], [3.605, 3.992, 13.879], [0.398, 5.227, 15.731], [0.325, 3.626, 16.386], [6.7, 6.18, 17.147], [4.669, 2.345, 19.4], [3.392, 8.303, 19.267], [1.281, 6.422, 14.756], [2.906, 6.479, 15.382], [1.398, 5.593, 13.191], [0.16, 9.356, 11.596], [9.586, 0.951, 12.519], [3.257, 2.989, 15.235], [5.035, 6.314, 18.514], [0.563, 0.968, 17.63], [6.079, 10.159, 13.301], [9.384, 5.823, 18.998], [3.011, 5.051, 12.476], [4.36, 9.964, 13.001], [4.385, 7.424, 15.108], [8.237, 6.342, 16.316]]}, "structure_after_r2SCAN": {"cell_angstrom": [10.5, 10.5, 29.0], "elements": "O Si Si O O Si Si O O Si O O O O O O Si Si O O O O O Si O O O O O Si O O Si Si Si O O O O O Si O Si O O Si O Si O O O O O O Si Si Si O Si O Si O O O O O Si Si Si O O O O O O O Hf O O Hf Hf O Hf O Hf O O Hf O O O Hf O O Hf O Hf O O Hf O O O O Hf O O O Hf Hf O O O Hf O Hf O Hf O O O Hf O Hf O Hf O O O Hf O O Hf O O Hf O Hf O O O Hf O O Te O O Al Al O O Al O O O O Al O O Al O Te O Al O", "tags": "011101101001001000001100111100000101100011010011010001100011010011011000122121121211212112122221111211222212211222212111211221121211122122112122111111111111111111111", "positions_angstrom": [[3.617, 1.126, 7.385], [0.325, 0.386, 11.558], [8.336, 1.688, 11.895], [8.226, 1.272, 10.32], [2.63, 7.328, 5.558], [7.748, 4.616, 11.986], [2.747, 1.999, 11.409], [6.095, 4.151, 5.795], [9.724, 7.935, 18.652], [1.507, 3.139, 6.181], [9.418, 0.23, 6.012], [1.838, 8.338, 9.873], [2.141, 4.634, 5.942], [0.182, 6.115, 6.004], [5.987, 2.652, 10.099], [10.441, 2.784, 5.848], [6.279, 2.517, 5.985], [1.749, 6.162, 6.334], [7.219, 9.412, 6.864], [8.988, 1.961, 7.935], [1.766, 0.91, 12.104], [8.568, 3.235, 12.326], [2.459, 2.173, 5.284], [8.832, 9.543, 6.964], [6.205, 4.013, 12.163], [4.281, 8.476, 10.964], [8.37, 7.635, 10.743], [1.274, 2.223, 15.741], [9.32, 8.074, 6.568], [2.61, 7.685, 8.654], [4.846, 8.746, 6.325], [6.202, 2.205, 7.584], [6.778, 5.261, 6.786], [7.222, 7.353, 11.877], [9.443, 6.507, 6.94], [0.178, 0.985, 10.039], [6.74, 1.344, 12.364], [1.699, 2.822, 7.776], [9.465, 6.393, 8.571], [7.808, 2.2, 5.534], [1.076, 8.028, 11.248], [6.023, 6.675, 10.926], [3.26, 8.761, 6.101], [0.221, 6.671, 10.955], [5.09, 1.649, 5.269], [9.194, 1.832, 6.31], [2.9, 1.605, 9.859], [3.804, 8.432, 12.531], [9.324, 9.931, 8.463], [8.529, 5.028, 10.596], [3.969, 6.852, 8.967], [2.619, 8.9, 7.579], [6.53, 4.688, 8.285], [6.87, 8.706, 12.643], [5.737, 2.532, 11.683], [3.077, 2.262, 8.412], [6.088, 8.315, 7.231], [6.265, 6.781, 6.741], [9.289, 6.421, 10.179], [2.087, 3.486, 11.574], [3.602, 1.123, 5.754], [4.246, 2.09, 12.04], [8.343, 5.433, 6.441], [1.749, 6.509, 7.942], [4.375, 7.255, 13.495], [7.694, 6.042, 12.779], [5.746, 3.326, 8.662], [9.305, 0.917, 9.154], [5.093, 7.552, 9.945], [5.972, 8.356, 8.864], [3.092, 10.142, 5.251], [4.138, 3.494, 8.512], [6.259, 1.255, 17.698], [-0.027, 7.614, 21.932], [0.022, 9.365, 23.886], [6.7, 9.091, 20.381], [1.388, 9.364, 22.412], [2.202, 8.0, 12.417], [3.31, 3.611, 16.901], [6.637, 2.357, 22.43], [1.217, 7.634, 19.52], [5.225, 0.612, 21.942], [4.948, -0.032, 16.541], [4.114, 8.774, 16.008], [9.228, 4.108, 23.522], [1.365, 6.522, 17.822], [8.081, 9.361, 23.952], [-0.014, 4.243, 19.809], [2.979, 0.677, 17.736], [7.748, 4.107, 22.143], [3.289, 4.35, 19.315], [6.637, 5.858, 22.43], [2.823, 9.362, 23.946], [8.082, 5.861, 23.952], [1.388, 2.363, 22.409], [9.321, 2.637, 19.62], [5.107, 7.826, 19.588], [1.182, 5.842, 20.386], [6.694, 2.508, 20.26], [6.64, 9.359, 22.426], [8.227, 0.475, 19.225], [3.542, 1.095, 15.402], [5.267, 2.357, 23.902], [5.221, 4.106, 21.944], [1.386, 5.864, 22.412], [2.503, 7.614, 22.128], [0.914, 3.682, 18.11], [7.751, 7.609, 22.138], [9.227, 7.61, 23.522], [9.767, 6.601, 16.97], [6.616, 5.94, 20.408], [5.222, 7.603, 21.943], [8.081, 2.357, 23.955], [9.229, 0.61, 23.521], [5.267, 5.855, 23.902], [3.209, 5.57, 17.521], [-0.029, 4.112, 21.93], [6.111, 0.518, 19.624], [6.251, -0.049, 15.059], [5.036, 6.08, 16.28], [0.024, 2.363, 23.887], [10.176, 0.702, 19.751], [0.91, 9.538, 20.235], [3.97, 4.111, 23.524], [5.266, 9.359, 23.893], [2.675, 2.518, 18.792], [8.996, 2.761, 16.745], [2.505, 0.611, 22.126], [0.006, 7.481, 15.399], [3.97, 7.61, 23.524], [6.839, 7.443, 18.353], [5.063, 9.633, 18.556], [7.797, 2.514, 18.224], [2.501, 4.116, 22.128], [0.023, 5.861, 23.888], [8.14, 7.271, 19.783], [-0.024, 0.617, 21.93], [3.971, 0.61, 23.522], [6.556, 4.162, 18.133], [1.281, 2.246, 20.26], [7.754, 0.61, 22.135], [5.303, 4.086, 19.783], [2.824, 2.362, 23.938], [2.824, 5.864, 23.943], [1.654, 0.373, 16.422], [3.332, 3.743, 14.033], [0.177, 4.945, 15.88], [0.087, 3.36, 16.575], [6.444, 5.882, 17.377], [4.422, 2.097, 19.569], [3.161, 7.822, 19.318], [1.04, 6.166, 14.933], [2.684, 6.279, 15.519], [1.197, 5.429, 13.32], [0.147, 9.295, 11.583], [9.592, 0.899, 12.508], [3.026, 2.76, 15.421], [4.884, 5.976, 18.674], [0.418, 0.729, 17.849], [5.999, 10.005, 13.444], [9.114, 5.532, 19.238], [2.832, 4.891, 12.679], [4.305, 9.859, 13.051], [4.178, 7.21, 15.257], [7.995, 6.004, 16.562]]}, "run_times": ["melt and quench of 2 cells with the learned potential PET-MAD, 64 runs (165 atoms): 1,908 to 4,987 s each on 4 vCPUs (AMD EPYC, Intel Xeon).", "r²SCAN relaxation, 128 runs (165 atoms): 108 to 736 s each on 16 vCPUs (AMD EPYC, Intel Xeon).", "HSE06 single point, 4 runs (165 atoms): 373 to 729 s each on 16 vCPUs (AMD EPYC, Intel Xeon)."]}